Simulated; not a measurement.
{"material": "Two layers of H-MoSeTe (Se–Mo–Te from the bottom), parallel", "series": ["One layer on H-MoSeTe (Se–Mo–Te from the bottom), parallel, on a common lattice: the upper layer changes", "H-MoSeTe (Se–Mo–Te from the bottom) on one layer, parallel, on a common lattice: the lower layer changes"], "method": "Plane-wave PAW DFT in VASP, with static nuclei and a dipole correction, for a free-standing stack. It's relaxed in r²SCAN+rVV10 at 380 eV and 12×12 k-points, and again in each of rev-vdW-DF2, optB86b-vdW and LDA, on that method's own lattice. The lattice is the lone layer's. HSE06-D3(BJ) gives single points on the r²SCAN+rVV10 structures, at 350 eV and 9×9 k-points. Levels are generalised Kohn–Sham ones, on the mesh and the lines of symmetry, or for HSE06 on its mesh and at the main method's edges and valleys. Spin–orbit coupling is left out unless it's named, and starts with spin were tried in r²SCAN+rVV10. Each layer's type of structure is assumed, and it may never have been made in that form. The whole upper layer is shifted along the cell's long diagonal, and at each shift only its mean place in the plane is held. Each stacking keeps its symmetry, which in the hollows is threefold. Barriers and stresses are read from a Fourier series through those energies and slopes. Real bilayers switch by moving their walls, so the barrier gives no coercive field. The FFT grids are set by hand, so that compared runs share them, and VASP warns wherever one is under its accurate size.", "definitions": "In the eclipsed stacking the facing anions lie over each other, and the hollow ones are a third and two thirds of the cell's long diagonal from it. A stacking's letters are its planes' sites from the bottom, with capitals for the anions and a space between layers. Two layers are parallel if the sites run the same way from the first plane of each to its second. The binding energy is against the layers alone on the same lattice, per area of one interface, and a spacing is between the facing planes of atoms. The potential's step is the electrostatic potential in the vacuum above less that below, and so is positive where the dipole points up. An electron's vacuum level is that much higher below than above. The polarisation is the dipole per area, which is ε₀ times the step. The moved electrons are those that cross the middle of a gap as the layers are put together.", "known_errors": ["Against measurements, r²SCAN+rVV10's mean absolute error, as a share of their mean, is 16% for the steps of BN's and four dichalcogenides' parallel stacks of 2 to 6 layers (chiefly Wang et al., arXiv:2108.07659, and Cao et al., arXiv:2407.20303; 14 values, mostly too low; 18% in changes between like cases, with 13 of 16 the right way; mark met); 2.8% for a BN bilayer's steps up to 1.7 GPa (arXiv:2609.30491; 5 values, mostly too high; 13% in changes between like cases, with 10 of 10 the right way; mark met); 6% for the splittings at K between the layers of WSe₂ (2 values; 36% in changes between like cases, with 1 of 1 the right way; mark met); 7% for bilayers' shear modes (10 values, mostly too low; 29% in changes between like cases, with 4 of 4 the right way; mark met); 6% for their breathing modes (7 values, mostly too low; 48% in changes between like cases, with 5 of 5 the right way; mark met); 51% for a shear wall's width in WS₂ (Weston et al., arXiv:1911.12664, who don't define it; 1 value, too high; mark missed); 0.3% for hexagonal layers' lattice constants, against their bulk crystals' (11 values, mostly too high; 2.2% in changes between like cases, with 53 of 53 the right way; mark met); 1.6% for the distances between layers' middles, against their bulk crystals' (13 values, mostly too high; 3.4% in changes between like cases, with 67 of 67 the right way; mark met). The marks are our own, and were set beforehand.", "Barriers and binding energies weren't checked against measurements. In an early sample of these bilayers, the bridge's energy differs from the RPA's by 6% (40 cases, and 30% at worst) in r²SCAN+rVV10, and by 77% (40 cases, mostly above, and 124% at worst) in HSE06-D3(BJ). Neither the RPA nor HSE06-D3(BJ) has its own spacings, on which that energy depends steeply.", "The LDA has no long-range dispersion. Its binding energies in an early sample of bilayers differ from r²SCAN+rVV10's by 34% (144 cases, mostly below, and 50% at worst).", "In an early sample, Quantum ESPRESSO differs from VASP by 7% (47 cases, mostly below, and at worst −9.9 against +1.9 mV) in the step, and 11% (56 cases, mostly below, and 18% at worst) in the bridge's energy. Each such percentage is the sum of the differences' sizes over the sum of the values'. A later case can differ by more than the sample's worst.", "A Janus layer's own step differs between the codes through Quantum ESPRESSO's potentials, which were made for PBE. In one MoSSe layer its step is 11% under VASP's with PseudoDojo's and 5% over with SG15's, while harder potentials move VASP's by under 2%.", "Band edges and gaps weren't checked against measurements. These methods' gaps, HSE06's included, are usually under a free layer's quasiparticle gap."], "layers_from_the_bottom": [{"layer": "H-MoSeTe (Se–Mo–Te from the bottom)", "structure": "trigonal prismatic (H)", "r²SCAN+rVV10": {"own_lattice_constant_A": 3.418, "strain_percent": 0.0, "size_of_its_own_step_V": 0.788}}], "symmetry": "The two hollow stackings aren't related by symmetry, so they can differ in energy, and their dipoles needn't be opposite.", "lattice_constant_A": {"r²SCAN+rVV10": 3.418, "rev-vdW-DF2": 3.409, "optB86b-vdW": 3.405, "LDA": 3.355}, "binding_energy_in_the_lower_hollow_meV_per_A2": {"r²SCAN+rVV10": 21.97, "LDA": 14.66}, "stackings": {"first hollow": {"sites": "AbA BcB", "spacing_A": {"r²SCAN+rVV10": 3.376, "rev-vdW-DF2": 3.254, "optB86b-vdW": 3.263, "LDA": 3.13}, "potential's_step_mV": {"r²SCAN+rVV10": 1375.3, "rev-vdW-DF2": 1215.2, "optB86b-vdW": 1219.9, "LDA": 1171.3, "HSE06-D3(BJ)": 1459.9}, "upward_force_left_on_the_upper_layer_eV_per_A_per_cell": {"HSE06-D3(BJ)": -0.185}, "electrons_moved_up_1e12_per_cm2": {"r²SCAN+rVV10": [6.51]}, "shear_mode_of_rigid_layers_per_cm": {"r²SCAN+rVV10": 16.1, "optB86b-vdW": 17.6, "LDA": 20.4}, "breathing_mode_of_rigid_layers_per_cm": {"r²SCAN+rVV10": 26.1, "rev-vdW-DF2": 27.5, "optB86b-vdW": 27.1, "LDA": 28.7}, "gap_eV": {"r²SCAN+rVV10": 0.791, "rev-vdW-DF2": 0.833, "rev-vdW-DF2 with spin–orbit coupling": 0.736, "optB86b-vdW": 0.846, "LDA": 0.811, "HSE06": 1.083}, "valence_and_conduction_edges_against_the_vacuum_above_eV": {"r²SCAN+rVV10": [-4.369, -3.578], "rev-vdW-DF2": [-4.489, -3.656], "rev-vdW-DF2 with spin–orbit coupling": [-4.387, -3.651], "optB86b-vdW": [-4.449, -3.603], "LDA": [-4.493, -3.683], "HSE06": [-4.456, -3.373]}, "their_places": {"r²SCAN+rVV10": ["Γ, with 80% and 20% on the layers from the bottom", "K, with 0% and 100% on the layers from the bottom"], "rev-vdW-DF2 with spin–orbit coupling": ["K, with 100% and 0% on the layers from the bottom", "K, with 0% and 100% on the layers from the bottom"], "HSE06": ["K, with 100% and 0% on the layers from the bottom", "K, with 0% and 100% on the layers from the bottom"]}}, "second hollow": {"sites": "AbA CaC", "energy_over_the_first_hollow_meV_per_cell": {"r²SCAN+rVV10": 7.44, "LDA": 12.23, "HSE06-D3(BJ)": 14.74}, "spacing_A": {"r²SCAN+rVV10": 3.426, "rev-vdW-DF2": 3.313, "optB86b-vdW": 3.322, "LDA": 3.21}, "potential's_step_mV": {"r²SCAN+rVV10": 1477.4, "rev-vdW-DF2": 1329.2, "optB86b-vdW": 1330.4, "LDA": 1313.0, "HSE06-D3(BJ)": 1558.7}, "upward_force_left_on_the_upper_layer_eV_per_A_per_cell": {"HSE06-D3(BJ)": -0.177}, "electrons_moved_up_1e12_per_cm2": {"r²SCAN+rVV10": [3.32]}, "shear_mode_of_rigid_layers_per_cm": {"r²SCAN+rVV10": 14.2, "optB86b-vdW": 15.3, "LDA": 17.1}, "breathing_mode_of_rigid_layers_per_cm": {"r²SCAN+rVV10": 26.0, "rev-vdW-DF2": 27.2, "optB86b-vdW": 26.9, "LDA": 27.7}, "gap_eV": {"r²SCAN+rVV10": 0.7, "rev-vdW-DF2": 0.724, "rev-vdW-DF2 with spin–orbit coupling": 0.617, "optB86b-vdW": 0.726, "LDA": 0.764, "HSE06": 0.981}, "valence_and_conduction_edges_against_the_vacuum_above_eV": {"r²SCAN+rVV10": [-4.273, -3.573], "rev-vdW-DF2": [-4.382, -3.657], "rev-vdW-DF2 with spin–orbit coupling": [-4.264, -3.647], "optB86b-vdW": [-4.33, -3.604], "LDA": [-4.444, -3.68], "HSE06": [-4.347, -3.367]}, "their_places": {"r²SCAN+rVV10": ["K, with 99% and 1% on the layers from the bottom", "K, with 0% and 100% on the layers from the bottom"], "rev-vdW-DF2 with spin–orbit coupling": ["K, with 98% and 2% on the layers from the bottom", "0.58 of the way from Γ to K, with 9% and 91% on the layers from the bottom"], "HSE06": ["K, with 99% and 1% on the layers from the bottom", "K, with 0% and 100% on the layers from the bottom"]}}, "bridge": {"sites": "midway between the hollows", "energy_over_the_first_hollow_meV_per_cell": {"r²SCAN+rVV10": 20.25, "LDA": 29.17, "HSE06-D3(BJ)": 42.05}, "spacing_A": {"r²SCAN+rVV10": 3.517, "LDA": 3.325}, "potential's_step_mV": {"r²SCAN+rVV10": 1431.5, "LDA": 1249.3, "HSE06-D3(BJ)": 1513.8}, "upward_force_left_on_the_upper_layer_eV_per_A_per_cell": {"HSE06-D3(BJ)": -0.165}}, "eclipsed": {"sites": "AbA AbA", "energy_over_the_first_hollow_meV_per_cell": {"r²SCAN+rVV10": 81.57, "LDA": 89.51, "HSE06-D3(BJ)": 164.5}, "spacing_A": {"r²SCAN+rVV10": 4.034, "rev-vdW-DF2": 3.941, "optB86b-vdW": 3.945, "LDA": 3.954}, "potential's_step_mV": {"r²SCAN+rVV10": 1457.0, "rev-vdW-DF2": 1301.4, "optB86b-vdW": 1306.9, "LDA": 1290.2, "HSE06-D3(BJ)": 1544.8}, "upward_force_left_on_the_upper_layer_eV_per_A_per_cell": {"HSE06-D3(BJ)": -0.124}}}, "sliding_between_the_hollows": {"change_in_the_step_from_the_first_to_the_second_mV": {"r²SCAN+rVV10": 102.1, "rev-vdW-DF2": 114.1, "optB86b-vdW": 110.5, "LDA": 141.7, "HSE06-D3(BJ)": 98.9}, "half_the_change_in_polarisation_pC_per_m": {"r²SCAN+rVV10": 0.452, "rev-vdW-DF2": 0.505, "optB86b-vdW": 0.489, "LDA": 0.627, "HSE06-D3(BJ)": 0.438}, "methods_agree_on_that_change's_sign": "yes", "methods_agree_on_the_lower_hollow": "yes", "barrier_from_the_lower_hollow_meV_per_cell": {"r²SCAN+rVV10": 20.39, "LDA": 29.39}, "barrier_from_the_lower_hollow_meV_per_A2": {"r²SCAN+rVV10": 2.015, "LDA": 3.015}, "barrier_from_the_higher_hollow_meV_per_cell": {"r²SCAN+rVV10": 12.95, "LDA": 17.16}, "largest_shear_stress_out_of_the_lower_hollow_MPa": {"r²SCAN+rVV10": 490.0, "LDA": 759.0}}, "r²SCAN+rVV10_along_the_long_diagonal": {"shift_from_the_eclipsed_stacking_A": [0.0, 0.987, 1.974, 2.467, 2.96, 3.454, 3.947, 4.934], "energy_meV_per_cell": [81.57, 52.16, 0.0, 10.89, 20.25, 15.4, 7.44, 53.08], "spacing_A": [4.034, 3.762, 3.376, 3.45, 3.517, 3.483, 3.426, 3.769], "potential's_step_mV": [1457.0, 1432.6, 1375.3, 1396.2, 1431.5, 1461.9, 1477.4, 1450.1]}, "r²SCAN+rVV10_structure_in_the_first_hollow": {"cell_A": [[2.9605, -1.7092, 0.0], [2.9605, 1.7092, 0.0], [0.0, 0.0, 25.0]], "fractional_positions": {"Se": "0.0000 0.0000 0.2940; 0.3333 0.3333 0.5675", "Mo": "0.3333 0.3333 0.3583; 0.6667 0.6667 0.6319", "Te": "0.0000 0.0000 0.4325; 0.3333 0.3333 0.7060"}}, "run_times": ["r²SCAN+rVV10 relaxation in VASP, 6 runs (3 to 6 atoms): 88 to 347 s each on 8 vCPUs (AMD EPYC).", "r²SCAN+rVV10 relaxation in VASP, 6 runs (6 atoms): 201 to 487 s each on 16 vCPUs (AMD EPYC, Intel Xeon).", "r²SCAN+rVV10 single point and bands in VASP, 2 runs (6 atoms): 113 to 124 s each on 16 vCPUs (AMD EPYC).", "r²SCAN+rVV10 single points in VASP, 2 runs (6 atoms): 470 to 490 s each on 8 vCPUs (AMD EPYC).", "rev-vdW-DF2 relaxation in VASP, 10 runs (3 to 6 atoms): 34 to 321 s each on 8 vCPUs (AMD EPYC).", "rev-vdW-DF2 single point and bands in VASP, 2 runs (6 atoms): 104 to 107 s each on 8 vCPUs (AMD EPYC).", "rev-vdW-DF2 single point and bands with spin–orbit coupling in VASP, 2 runs (6 atoms): 277 to 284 s each on 16 vCPUs (AMD EPYC, Intel Xeon).", "rev-vdW-DF2 single points in VASP, 2 runs (6 atoms): 238 to 243 s each on 8 vCPUs (AMD EPYC, Intel Xeon).", "optB86b-vdW relaxation in VASP, 10 runs (3 to 6 atoms): 35 to 259 s each on 8 vCPUs (AMD EPYC).", "optB86b-vdW single point and bands in VASP, 2 runs (6 atoms): 60 to 146 s each on 8 vCPUs (AMD EPYC).", "optB86b-vdW single points in VASP, 2 runs (6 atoms): 254 to 262 s each on 8 vCPUs (AMD EPYC, Intel Xeon).", "LDA relaxation in VASP, 10 runs (3 to 6 atoms): 22 to 306 s each on 8 vCPUs (AMD EPYC, Intel Xeon).", "LDA single point and bands in VASP, 2 runs (6 atoms): 90 to 100 s each on 8 vCPUs (AMD EPYC).", "LDA single points in VASP, 2 runs (6 atoms): 158 to 194 s each on 8 vCPUs (AMD EPYC, Intel Xeon).", "HSE06-D3(BJ) single point in VASP, 4 runs (6 atoms): 849 to 3,670 s each on 32 vCPUs (AMD EPYC).", "r²SCAN+rVV10 single points with spin in VASP, 2 runs (6 atoms): 529 to 714 s each on 8 vCPUs (AMD EPYC).", "r²SCAN+rVV10 single points of the layers, together and alone, in VASP, 2 runs (6 atoms): 205 to 260 s each on 8 vCPUs (AMD EPYC, Intel Xeon)."]}